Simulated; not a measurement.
{"formula": "C11H8BrN3O", "space_group": "P-1", "property": "electric field gradients and quadrupole couplings", "method": {"name": "r²SCAN+rVV10", "program": "dft", "known_error": "In our tests on 74 crystals, 83 quadrupole couplings of various elements lay typically 10% from the measured ones, and within 25% four times in five, though small ones can be far off."}, "notes": ["The gradients are for atoms at rest. Vzz is the tensor's principal value of largest size. A coupling is the size of eQVzz/h, for the isotope's tabulated quadrupole moment Q (Stone, IAEA, INDC(NDS)-0833, 2021). A site's number counts its element's sites in the structure's order.", "Our tests had no ²H, and no ¹⁴N in a molecule. Where water or a CH₃, NH₃ or NH₄ group turns, a measured coupling is an average, and can be far smaller.", "The remaining notes are on the crystal's structure and ground state.", "In a crystal of molecules, the gap in r²SCAN+rVV10 was typically 35 to 45% narrower than by G₀W₀ in our tests."], "caution": "Some of these results are doubtful; see the notes after them.", "values": {"sites": {"C1": {"Vzz_1e21_V_per_m2": 3.09, "asymmetry": 0.63}, "C2": {"Vzz_1e21_V_per_m2": 3.35, "asymmetry": 0.53}, "C3": {"Vzz_1e21_V_per_m2": 2.27, "asymmetry": 0.65}, "C4": {"Vzz_1e21_V_per_m2": 3.4, "asymmetry": 0.55}, "C5": {"Vzz_1e21_V_per_m2": 3.03, "asymmetry": 0.68}, "C6": {"Vzz_1e21_V_per_m2": 3.2, "asymmetry": 0.84}, "C7": {"Vzz_1e21_V_per_m2": -2.47, "asymmetry": 0.03}, "C8": {"Vzz_1e21_V_per_m2": 2.56, "asymmetry": 0.34}, "C9": {"Vzz_1e21_V_per_m2": 2.55, "asymmetry": 0.56}, "C10": {"Vzz_1e21_V_per_m2": 2.85, "asymmetry": 0.15}, "C11": {"Vzz_1e21_V_per_m2": 3.16, "asymmetry": 0.05}, "H1": {"Vzz_1e21_V_per_m2": 2.76, "asymmetry": 0.08, "isotope": "2H", "quadrupole_coupling_size_MHz": 0.191, "highest_NQR_line_MHz": 0.147}, "H2": {"Vzz_1e21_V_per_m2": 2.79, "asymmetry": 0.07, "isotope": "2H", "quadrupole_coupling_size_MHz": 0.193, "highest_NQR_line_MHz": 0.148}, "H3": {"Vzz_1e21_V_per_m2": 3.28, "asymmetry": 0.19, "isotope": "2H", "quadrupole_coupling_size_MHz": 0.227, "highest_NQR_line_MHz": 0.181}, "H4": {"Vzz_1e21_V_per_m2": 2.81, "asymmetry": 0.05, "isotope": "2H", "quadrupole_coupling_size_MHz": 0.194, "highest_NQR_line_MHz": 0.148}, "H5": {"Vzz_1e21_V_per_m2": 2.86, "asymmetry": 0.07, "isotope": "2H", "quadrupole_coupling_size_MHz": 0.198, "highest_NQR_line_MHz": 0.152}, "H6": {"Vzz_1e21_V_per_m2": 2.89, "asymmetry": 0.05, "isotope": "2H", "quadrupole_coupling_size_MHz": 0.2, "highest_NQR_line_MHz": 0.152}, "H7": {"Vzz_1e21_V_per_m2": 2.88, "asymmetry": 0.06, "isotope": "2H", "quadrupole_coupling_size_MHz": 0.199, "highest_NQR_line_MHz": 0.152}, "H8": {"Vzz_1e21_V_per_m2": 2.82, "asymmetry": 0.07, "isotope": "2H", "quadrupole_coupling_size_MHz": 0.195, "highest_NQR_line_MHz": 0.149}, "O": {"Vzz_1e21_V_per_m2": -15.7, "asymmetry": 0.13, "isotope": "17O", "quadrupole_coupling_size_MHz": 9.73, "highest_NQR_line_MHz": 2.91}, "N1": {"Vzz_1e21_V_per_m2": -9.99, "asymmetry": 0.44, "isotope": "14N", "quadrupole_coupling_size_MHz": 4.94, "highest_NQR_line_MHz": 4.24}, "N2": {"Vzz_1e21_V_per_m2": -10.4, "asymmetry": 0.47, "isotope": "14N", "quadrupole_coupling_size_MHz": 5.15, "highest_NQR_line_MHz": 4.47}, "N3": {"Vzz_1e21_V_per_m2": -6.56, "asymmetry": 0.45, "isotope": "14N", "quadrupole_coupling_size_MHz": 3.24, "highest_NQR_line_MHz": 2.8}, "Br": {"Vzz_1e21_V_per_m2": 73.5, "asymmetry": 0.07, "Vzz_axis": "towards a neighbouring C", "isotope": "79Br", "quadrupole_coupling_size_MHz": 549, "highest_NQR_line_MHz": 275}}}, "structure": {"cell": {"a": 7.086, "b": 7.292, "c": 9.699, "alpha": 92.24, "beta": 95.92, "gamma": 89.86}, "sites": [["C", "2i", 0.0939, 0.0479, 0.3311], ["C", "2i", 0.1022, 0.026, 0.1883], ["C", "2i", 0.2069, 0.3377, 0.3248], ["C", "2i", 0.2147, 0.3154, 0.1825], ["C", "2i", 0.2677, 0.5171, 0.3956], ["C", "2i", 0.2836, 0.6323, 0.7733], ["C", "2i", 0.3028, 0.6608, 0.6331], ["C", "2i", 0.3186, 0.7705, 0.8747], ["C", "2i", 0.3626, 0.8347, 0.5986], ["C", "2i", 0.3741, 0.9428, 0.8375], ["C", "2i", 0.3969, 0.9735, 0.6999], ["H", "2i", 0.0437, 0.9374, 0.3897], ["H", "2i", 0.0581, 0.8984, 0.1332], ["H", "2i", 0.2171, 0.3976, 0.5708], ["H", "2i", 0.2646, 0.4266, 0.1248], ["H", "2i", 0.3012, 0.7435, 0.9818], ["H", "2i", 0.3789, 0.8582, 0.4915], ["H", "2i", 0.3964, 0.0521, 0.9162], ["H", "2i", 0.4414, 0.1076, 0.6714], ["O", "2i", 0.3181, 0.6452, 0.3298], ["N", "2i", 0.1455, 0.2041, 0.3997], ["N", "2i", 0.1615, 0.1597, 0.1134], ["N", "2i", 0.2605, 0.5183, 0.5354], ["Br", "2i", 0.2071, 0.3991, 0.8286]], "relaxed_in": "r²SCAN+rVV10", "starting_structure": "a measured one from the Crystallography Open Database"}, "ground_state": {"method": "r²SCAN+rVV10", "program": "dft", "energy_above_hull_meV_per_atom": 291, "magnetic_order": "none"}, "notes_on_the_results": {"notes": ["By Löwdin's projections, Br's p orbital along the axis of Vzz holds 1.20 electrons, and the two across it 1.93 each on average. These counts move charge from anions to cations, so they compare only between sites with like neighbours, and to about 0.03 electron. In our tests such counts followed large changes of a gradient, but not always those of about 10%.", "Where the asymmetry is near 1, Vzz's sign and axis say little.", "The remaining notes are on the crystal's structure and ground state.", "Its volume ends 5% smaller than in the measured structure from which it began. The calculation leaves out thermal and zero-point expansion."]}, "run_times": {"this_property": ["r²SCAN+rVV10 single point with electric field gradients (48 atoms, 80 k-points): 75 s on 16 vCPUs (Intel Xeon).", "r²SCAN+rVV10 single point (48 atoms, 80 k-points): 42 s on 16 vCPUs (Intel Xeon).", "Together these used 31 vCPU-minutes."]}}